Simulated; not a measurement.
{"formula": "TlFe2S3", "space_group": "P2_1/m", "property": "refractive index and optical absorption", "method": {"name": "r²SCAN by independent particles, moved to HSE06's gap, without excitons, local fields, phonons or spin–orbit coupling", "program": "dft", "known_error": "We have no test on magnets, and in our tests on 54 other crystals with direct gaps over 1.2 eV, it missed the refractive index measured below the gap by 3% on average."}, "notes": ["In a magnet one shift for all transitions is crude, and those within an ion's own shell, which colour many such crystals, are missing. If p, d or f levels of Tl form a band edge, spin–orbit coupling mixes them, which can brighten a weak or forbidden transition, though not one that parity forbids, and can shrink the spread between polarisations.", "HSE06 can open a false gap in a magnetic chalcogenide, pnictide or intermetallic compound of V, Cr, Fe, Co or Ni that is really a metal, or make a real gap far too wide: in one of our tests three times the measured one.", "The onsets share the error of HSE06's gap. In our tests on 44 magnetic insulators of 3d metals, HSE06 missed the measured gap, mostly an edge of absorption, by 0.7 eV on average, and was usually too wide.", "The remaining notes are on the crystal's structure and ground state.", "r²SCAN can choose the wrong magnetic order, or give one to a crystal that really has none."], "caution": "The crystal's structure or ground state is in some doubt; see the notes after the results.", "structure": {"cell": {"a": 7.185, "b": 5.47, "c": 7.228, "beta": 102.86}, "sites": [["Tl", "2e", 0.1711, 0.25, 0.3473], ["Fe", "4f", 0.364, 0.5001, 0.8424], ["S", "2e", 0.1162, 0.25, 0.7911], ["S", "2e", 0.6298, 0.25, 0.8993], ["S", "2e", 0.6311, 0.25, 0.3967]], "relaxed_in": "r²SCAN", "starting_structure": "a measured one from the Crystallography Open Database"}, "values": {"refractive_index_at_long_wavelengths": 2.68, "electronic_permittivity": 7.17, "refractive_index_at_589_nm": 3.08, "refractive_index_at_589_nm_by_polarisation": {"at 34° from a": 2.71, "at 47° from c": 3.23, "along b": 3.28}, "birefringence_at_long_wavelengths": 0.396, "birefringence_at_589_nm": 0.57, "abbe_number": null, "onset_of_direct_absorption_at_1_per_μm_eV": 2.41, "onset_above_band_gap_eV": 0.12, "onset_of_direct_absorption_at_10_per_μm_eV": 2.51, "direct_absorption_at_589_nm_per_μm": 0, "efficiency_of_an_ideal_solar_cell_0.5_μm_thick_by_direct_absorption_percent": 14.3}, "ground_state": {"method": "r²SCAN", "program": "dft", "energy_above_hull_meV_per_atom": 0, "magnetic_order": "antiferromagnetic"}, "notes_on_the_results": {"notes": ["Every transition is moved up by 1.05 eV, which makes the least direct gap 2.29 eV, as in HSE06. That is also its band gap.", "The transition across r²SCAN's least direct gap is forbidden or nearly so: its Kane energy 2|p|²/m is under 0.01 eV. The first transition at that point whose mean Kane energy is 1 eV or more lies 1.77 eV higher.", "Some polarisation reaches 1 per μm at 2.34 eV, and at 2.47 eV all of them do, a spread of 0.12 eV. The first polarisation lies nearly perpendicular to the bc plane and the last along b, 90° apart.", "Up to 9 eV, the mean ε₂, smoothed, has peaks of 8.7 at 3.6 eV and 6.9 at 5.3 eV.", "The mean index rises by 0.5173 from 656 to 486 nm, for an Abbe number of 4.0, which doesn't count, since the crystal absorbs at or near those wavelengths.", "Sunlight (AM1.5G) offers 9.2 mA/cm² above the band gap of 2.29 eV, of which a film 500 nm thick on a mirror, with no reflection at its front, absorbs 7.8. With only the radiative loss of a perfect absorber with that gap, a film's efficiency would be 14.3%.", "The remaining notes are on the crystal's structure and ground state.", "The crystal's relaxation began in space group Cmcm with 12 atoms in the primitive cell, and didn't keep that symmetry.", "Without a U, the gap in r²SCAN of a compound with moments on an open d shell can be several times too narrow."]}, "run_times": {"this_property": ["HSE06 single point with band energies (24 atoms, 12 k-points, bands at 8 k-points, spin-polarised): 82 s on 16 vCPUs (AMD EPYC).", "r²SCAN single point with independent-particle optics, 2 runs (24 atoms, 80 k-points, spin-polarised): 34 s (1 k-point for the optics, 75 empty bands) and 30 min (143 empty bands) on 16 vCPUs (AMD EPYC).", "Together these used 8.6 vCPU-hours."]}}